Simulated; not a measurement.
{"material": "amorphous SiO₂/largely crystalline HfO₂ with an oxide layer of 50% Mo and 50% Tm", "family": "dipole layers between amorphous silica and largely crystalline hafnia", "design": {"dopant": "Mo", "codopant": "Tm", "share": 50}, "added_cations_1e14_per_cm2": {"Mo": 3.63, "Tm": 3.63}, "method": "Learned potentials made this structure. NEP89 quenched the two films, and PET-MAD relaxed them, and then, with every mass set to 25 u, melted the middle of the stack at 5000 K, held it at 3200 K for 4.5 ps, cooled it to 1400 K in 9 ps and then to 100 K, and relaxed it. r²SCAN in our DFT code at 500 eV (PAW, Γ point, dipole correction) then relaxed it for up to 12 steps, towards 0.12 eV/Å. Atoms tagged 0 stayed where the potentials put them, and those tagged 2 moved as one body. The undoped stacks' and crystalline oxides' values were calculated beforehand in our DFT code, with the same PAW files. A threshold shift is the vacuum step of a blank, which is the same stack with a layer of HfO₂, less this stack's. The learned potential is poor for open 4f shells, so it melted Lu in place of Tm, and only the DFT relaxation tells the two apart. There Tm is trivalent, with its 4f electrons held in the core, so their levels are left out of the gap.", "check_against_measurements": "This method missed its check: for six elements, differences between mean shifts were 0.32 V off, where 0.25 was allowed and predicting no change gives 0.44. That supports a large change's direction, and not its size. The other quantities are unchecked. No measured shift was compared for Mo. No measured shift was compared for Tm.", "limits": "There is no silicon channel, gate metal or fixed charge, and the layer was put at the interface by hand. The potentials have no explicit long-range electrostatics. PET-MAD's energies favour large dipoles more than r²SCAN's do, so it probably exaggerates differences between layers. The slab's free faces can set its gap. The melt's height is fixed by an assumed volume for each oxide, which the added thickness mostly repeats.", "note": "This is one small glass. Its step scatters from glass to glass by 0.6 to 1.2 V, depending on the layer, so only the mean of many is a prediction. A state's shares are as our DFT code divides it among the atoms, and another division would give other shares.", "caution": "Some of these results are doubtful; see the notes after them.", "zero_of_the_shifts": "The blank only adds HfO₂ to HfO₂, which should shift nothing, yet its vacuum step lies 0.26 ± 0.05 V from that of the stack with no layer, for an unknown cause. So the zero of these shifts is unsure by about that much, and those from the blank were mostly more negative than the measured ones. This layer's mean shift is negative from the blank and positive from the stack with no layer, so the calculation doesn't show which way it moves a threshold.", "threshold_shift_of_all_cells_V": {"mean": -0.023, "standard_error": 0.073, "cells": 126, "mean_from_the_stack_with_no_layer": 0.239}, "r2SCAN": {"vacuum_step_hafnia_less_silica_eV": -0.772, "slab_gap_eV": 2.184, "highest_filled_state_shares": {"Si": 0.02, "O": 0.94, "Hf": 0.02, "Mo": 0.0, "Tm": 0.01}, "lowest_empty_state_shares": {"Si": 0.0, "O": 0.35, "Hf": 0.05, "Mo": 0.6, "Tm": 0.0}, "threshold_shift_V": -0.476, "largest_force_left_eV_per_angstrom": 0.198, "dopants": {"Mo": {"effective_coordination_number": 4.12, "oxygen_bond_angstrom": 1.798, "share_of_its_oxygens_on_Si": 0.06, "share_of_its_oxygens_on_Hf": 0.59}, "Tm": {"effective_coordination_number": 5.71, "oxygen_bond_angstrom": 2.236, "share_of_its_oxygens_on_Si": 0.33, "share_of_its_oxygens_on_Hf": 0.48}}, "Si_O_Si_bridges": 43, "oxygens_on_one_Si": 9, "O_O_bonds": 0}, "structure_from_the_learned_potentials": {"cell_angstrom": [10.5, 10.5, 30.0], "elements": "Si O O O O O O Si O Si O O Si O Si Si O O O O O O O Si O Si Si Si O Si O O Si O Si O O O Si Si O O O O O O Si Si O O O O O O Si Si O O O O O Si Si O O O O Si O Si O Si Hf O O Hf O O Hf Hf Hf O O Hf O O Hf O O O O O O Hf Hf O O Hf O O O O O O O O Hf O O Hf O O Hf Hf O O Hf O O O O O O Hf O Hf O O O Hf O O O Hf Hf Hf Hf O O O O O Hf Hf O O O O O O O Mo O O Tm O Tm Mo O Mo Mo O O Tm O O O O Tm O", "tags": "11101010101011101001100101010110001111101001011000011100110100110100000121111222111222112121221211121112111222122122121122212111121221212121222211111111111111111111111111", "positions_angstrom": [[8.398, 1.887, 12.755], [1.113, 5.482, 14.036], [10.306, 1.224, 17.734], [4.388, 4.452, 6.17], [9.018, 5.23, 14.001], [7.135, 4.186, 6.103], [1.785, 2.256, 12.264], [8.097, 5.47, 6.479], [8.459, 2.784, 14.094], [2.338, 1.19, 5.915], [6.237, 1.54, 9.879], [5.652, 2.505, 7.548], [3.903, 7.967, 9.116], [7.728, 3.68, 9.953], [7.802, 4.241, 14.493], [0.326, 8.301, 8.54], [8.167, 8.407, 11.897], [5.387, 7.601, 8.148], [7.51, 8.94, 7.081], [9.866, 7.52, 20.934], [10.206, 6.654, 12.044], [2.685, 3.723, 7.883], [7.8, 0.941, 7.672], [0.558, 2.764, 11.339], [9.202, 10.196, 5.526], [6.498, 2.921, 10.692], [0.176, 9.542, 5.857], [10.379, 5.356, 13.055], [9.549, 5.746, 5.778], [3.446, 0.141, 10.556], [9.702, 5.807, 19.23], [5.148, 8.707, 5.886], [6.307, 1.23, 8.319], [0.181, 9.492, 7.472], [9.733, 8.056, 11.502], [4.216, 0.722, 11.869], [10.052, 8.323, 9.928], [6.989, 2.403, 12.118], [7.361, 5.061, 9.191], [5.132, 10.328, 6.142], [6.804, 6.07, 10.348], [1.743, 5.409, 5.942], [5.978, 4.854, 8.384], [0.074, 4.22, 11.883], [0.517, 6.892, 7.749], [3.348, 1.516, 9.557], [5.239, 5.746, 10.804], [0.481, 6.482, 6.175], [0.49, 7.967, 5.39], [2.345, 2.781, 5.457], [3.814, 0.568, 5.597], [4.274, 9.347, 9.925], [2.293, 8.197, 8.748], [9.697, 1.861, 11.754], [2.765, 4.144, 6.312], [6.256, 7.944, 6.817], [5.22, 3.986, 10.922], [5.052, 9.792, 15.116], [8.501, 5.274, 8.054], [1.99, 10.136, 11.034], [6.557, 0.323, 5.48], [7.849, 10.387, 6.41], [5.073, 5.501, 13.758], [10.237, 9.256, 12.6], [1.267, 0.123, 5.285], [1.026, 2.704, 9.738], [5.297, 0.058, 7.768], [2.272, 2.344, 8.628], [1.971, 1.234, 7.498], [5.749, 4.013, 6.994], [7.004, 6.656, 6.199], [8.632, 9.372, 13.14], [10.061, 2.212, 24.28], [4.914, 0.715, 20.197], [7.323, 3.989, 21.06], [0.724, 5.785, 20.586], [9.639, 9.088, 19.012], [3.663, 3.961, 24.706], [2.22, 7.46, 23.185], [4.811, 5.71, 24.272], [3.421, 4.091, 19.3], [7.173, 9.245, 19.165], [4.236, 8.669, 19.903], [10.059, 5.712, 24.288], [6.061, 5.71, 22.688], [6.103, 0.459, 24.654], [1.01, 2.109, 20.575], [1.976, 5.579, 19.0], [8.911, 7.463, 24.715], [1.772, 9.045, 18.944], [8.914, 0.468, 24.714], [2.033, 0.355, 21.026], [8.912, 3.96, 24.71], [4.81, 9.207, 24.278], [0.595, 9.183, 20.534], [0.81, 9.205, 22.703], [7.33, 0.546, 21.012], [3.639, 8.042, 15.565], [2.424, 2.262, 19.128], [0.854, 3.963, 24.653], [6.951, 7.385, 20.961], [4.47, 5.998, 19.33], [1.948, 4.008, 21.049], [3.338, 9.208, 22.891], [10.077, 0.627, 20.42], [2.524, 8.954, 14.305], [3.042, 7.446, 18.699], [8.59, 2.213, 22.891], [0.854, 0.462, 24.653], [7.476, 7.462, 23.181], [4.844, 1.234, 17.294], [3.662, 7.46, 24.705], [10.062, 9.211, 24.29], [5.946, 5.502, 20.581], [8.589, 9.214, 22.904], [3.335, 5.71, 22.889], [8.542, 0.334, 19.123], [0.817, 2.211, 22.697], [9.264, 3.866, 17.519], [3.904, 8.858, 17.374], [0.809, 5.715, 22.701], [3.341, 2.209, 22.896], [6.104, 3.967, 24.653], [6.106, 2.318, 20.537], [3.663, 0.458, 24.709], [5.858, 9.42, 20.616], [2.48, 0.565, 16.741], [2.959, 1.259, 14.368], [10.03, 3.57, 20.209], [7.477, 0.463, 23.186], [1.935, 7.403, 20.965], [8.588, 5.713, 22.9], [6.102, 7.456, 24.649], [8.445, 7.463, 19.445], [7.474, 3.963, 23.181], [5.535, 3.204, 16.85], [4.81, 2.21, 24.285], [8.209, 10.37, 17.01], [6.064, 2.216, 22.702], [3.808, 4.07, 17.064], [0.853, 7.462, 24.663], [6.064, 9.206, 22.696], [2.225, 3.96, 23.18], [2.226, 0.459, 23.182], [7.787, 2.316, 19.091], [2.602, 6.736, 16.675], [7.126, 4.094, 15.977], [7.326, 5.501, 19.017], [0.098, 8.947, 16.384], [4.923, 6.203, 12.308], [5.461, 3.315, 18.826], [4.223, 0.724, 15.612], [5.224, 2.105, 14.98], [4.66, 3.898, 20.979], [2.374, 4.903, 15.576], [8.392, 8.678, 14.577], [3.815, 2.514, 12.809], [8.91, 8.871, 16.366], [8.097, 0.356, 13.181], [8.68, 4.109, 19.058], [0.868, 1.402, 16.341], [8.354, 7.468, 17.285], [1.205, 3.106, 16.106], [3.312, 0.102, 18.885], [3.892, 4.387, 14.005], [6.506, 4.739, 13.636], [0.222, 0.765, 14.842], [4.868, 6.606, 14.902], [1.65, 10.411, 13.069], [4.099, 6.537, 9.965]]}, "structure_after_r2SCAN": {"cell_angstrom": [10.5, 10.5, 30.0], "elements": "Si O O O O O O Si O Si O O Si O Si Si O O O O O O O Si O Si Si Si O Si O O Si O Si O O O Si Si O O O O O O Si Si O O O O O O Si Si O O O O O Si Si O O O O Si O Si O Si Hf O O Hf O O Hf Hf Hf O O Hf O O Hf O O O O O O Hf Hf O O Hf O O O O O O O O Hf O O Hf O O Hf Hf O O Hf O O O O O O Hf O Hf O O O Hf O O O Hf Hf Hf Hf O O O O O Hf Hf O O O O O O O Mo O O Tm O Tm Mo O Mo Mo O O Tm O O O O Tm O", "tags": "11101010101011101001100101010110001111101001011000011100110100110100000121111222111222112121221211121112111222122122121122212111121221212121222211111111111111111111111111", "positions_angstrom": [[8.574, 1.972, 12.685], [1.799, 5.311, 13.847], [11.31, 1.268, 17.815], [4.388, 4.452, 6.17], [9.654, 5.406, 13.983], [7.135, 4.186, 6.103], [1.857, 2.302, 12.217], [8.097, 5.47, 6.479], [8.856, 2.97, 13.898], [2.338, 1.19, 5.915], [6.271, 1.555, 9.881], [5.652, 2.505, 7.548], [3.945, 7.974, 9.106], [7.778, 3.696, 9.935], [8.372, 4.475, 14.339], [0.326, 8.301, 8.54], [8.588, 8.392, 12.06], [5.387, 7.601, 8.148], [7.51, 8.94, 7.081], [10.907, 7.454, 20.738], [10.869, 6.843, 12.111], [2.685, 3.723, 7.883], [7.8, 0.941, 7.672], [0.646, 2.833, 11.284], [9.202, 10.196, 5.526], [6.594, 2.917, 10.701], [0.176, 9.542, 5.857], [10.968, 5.439, 12.989], [9.549, 5.746, 5.778], [3.484, 0.153, 10.493], [10.69, 5.732, 19.03], [5.148, 8.707, 5.886], [6.307, 1.23, 8.319], [0.181, 9.492, 7.472], [10.163, 8.164, 11.609], [4.17, 0.759, 11.856], [10.2, 8.358, 9.984], [7.104, 2.399, 12.116], [7.375, 5.061, 9.175], [5.132, 10.328, 6.142], [6.871, 6.117, 10.29], [1.743, 5.409, 5.942], [5.978, 4.854, 8.384], [0.335, 4.355, 11.761], [0.517, 6.892, 7.749], [3.4, 1.556, 9.533], [5.328, 5.801, 10.777], [0.481, 6.482, 6.175], [0.49, 7.967, 5.39], [2.345, 2.781, 5.457], [3.814, 0.568, 5.597], [4.339, 9.363, 9.904], [2.368, 8.185, 8.684], [9.758, 1.992, 11.57], [2.765, 4.144, 6.312], [6.256, 7.944, 6.817], [5.311, 4.003, 10.934], [5.649, 9.911, 14.826], [8.501, 5.274, 8.054], [2.048, 10.139, 10.976], [6.557, 0.323, 5.48], [7.849, 10.387, 6.41], [5.606, 5.548, 13.668], [10.606, 9.438, 12.64], [1.267, 0.123, 5.285], [1.063, 2.721, 9.69], [5.297, 0.058, 7.768], [2.272, 2.344, 8.628], [1.971, 1.234, 7.498], [5.749, 4.013, 6.994], [7.004, 6.656, 6.199], [9.016, 9.483, 13.208], [11.13, 2.155, 24.086], [5.971, 0.668, 19.961], [8.369, 3.958, 20.853], [1.715, 5.711, 20.39], [10.64, 9.051, 18.819], [4.732, 3.904, 24.512], [3.29, 7.402, 22.991], [5.881, 5.652, 24.079], [4.391, 4.059, 19.165], [8.185, 9.184, 19.006], [5.242, 8.631, 19.765], [11.129, 5.654, 24.094], [7.13, 5.653, 22.494], [7.172, 0.402, 24.46], [2.015, 2.045, 20.374], [2.947, 5.52, 18.815], [9.981, 7.405, 24.521], [2.76, 9.027, 18.779], [9.984, 0.411, 24.52], [3.079, 0.315, 20.828], [9.982, 3.903, 24.516], [5.879, 9.149, 24.084], [1.61, 9.141, 20.361], [1.88, 9.147, 22.509], [8.351, 0.488, 20.856], [4.302, 8.199, 15.454], [3.432, 2.221, 18.946], [1.924, 3.906, 24.459], [7.989, 7.33, 20.79], [5.447, 5.955, 19.199], [2.981, 3.949, 20.862], [4.408, 9.151, 22.697], [11.087, 0.544, 20.352], [3.104, 9.031, 14.194], [4.016, 7.419, 18.588], [9.66, 2.155, 22.697], [1.924, 0.404, 24.459], [8.546, 7.404, 22.987], [5.611, 1.276, 17.063], [4.732, 7.402, 24.511], [11.131, 9.153, 24.096], [6.951, 5.47, 20.407], [9.659, 9.156, 22.71], [4.404, 5.652, 22.695], [9.548, 0.301, 19.037], [1.887, 2.153, 22.503], [10.028, 3.809, 17.299], [4.87, 8.827, 17.264], [1.878, 5.657, 22.507], [4.411, 2.151, 22.702], [7.173, 3.909, 24.459], [7.106, 2.272, 20.355], [4.733, 0.4, 24.515], [6.871, 9.369, 20.438], [3.307, 0.537, 16.576], [3.562, 1.534, 14.307], [11.057, 3.527, 19.984], [8.547, 0.405, 22.992], [2.974, 7.329, 20.752], [9.658, 5.655, 22.706], [7.172, 7.399, 24.455], [9.461, 7.411, 19.268], [8.544, 3.905, 22.987], [6.339, 3.272, 16.683], [5.879, 2.152, 24.091], [9.191, 10.486, 16.962], [7.133, 2.159, 22.509], [4.646, 4.15, 16.948], [1.923, 7.404, 24.469], [7.133, 9.148, 22.502], [3.294, 3.902, 22.986], [3.296, 0.401, 22.988], [8.779, 2.265, 18.978], [3.288, 6.885, 16.58], [7.771, 4.368, 15.835], [8.307, 5.472, 18.841], [0.918, 8.939, 16.061], [5.152, 6.259, 12.288], [6.432, 3.269, 18.634], [4.982, 0.923, 15.345], [6.082, 2.208, 14.807], [5.703, 3.841, 20.818], [3.102, 5.021, 15.545], [8.894, 8.837, 14.672], [3.877, 2.755, 12.537], [9.756, 8.919, 16.323], [8.397, 0.444, 13.187], [9.623, 4.063, 18.899], [1.742, 1.491, 16.336], [9.306, 7.423, 17.154], [2.056, 3.206, 16.169], [4.327, 0.07, 18.677], [4.547, 4.333, 13.958], [7.12, 5.017, 13.435], [0.908, 0.927, 14.906], [5.378, 6.632, 14.823], [2.154, 10.507, 13.084], [4.138, 6.552, 9.99]]}, "notes_on_the_results": {"known_limit": "Where our DFT code holds a lanthanide's 4f shell in the core, it uses pslibrary's PAW files with an added f projector. That projector was set by agreement with VASP, so a repeat in VASP isn't wholly independent. "}, "run_times": ["melt and quench of 2 cells with the learned potential PET-MAD, 64 runs (170 atoms): 2,460 to 6,256 s each on 4 vCPUs (AMD EPYC, Intel Xeon).", "r²SCAN relaxation in our DFT code, 127 runs (170 atoms): 142 to 1,276 s each on 16 vCPUs (AMD EPYC, Intel Xeon).", "HSE06 single point in our DFT code, 4 runs (170 atoms): 620 to 1,234 s each on 16 vCPUs (AMD EPYC, Intel Xeon)."]}